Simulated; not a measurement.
{"formula": "Fe4Rh3Pd2", "space_group": "C2/m", "property": "magnetocrystalline anisotropy and orbital moments", "method": {"name": "r²SCAN with spin–orbit coupling, in the projected form, by second variation, summed by tetrahedra, without the spins' canting", "program": "dft", "known_error": "On 20 ferromagnetic metals in our tests, given their measured structures and orders, it had the measured easy direction for 16 and the anisotropy constant within a factor of two for 10, but another order can reverse its sign. r²SCAN has no unique form for spins that can tilt. On 60 random magnets with small cells, in the DFT code but with smearing, older PAW data and coarser k-meshes, the spin–orbit part in its multicollinear form, which we trust less, differed from the projected form's by a median of 21%, and had the other sign for 6."}, "notes": ["The anisotropy field is 2K/M, the magnetic hardness is √(K/μ₀M²), and the bound on the energy product is for a coercivity as large as that field.", "The anisotropy is for 0 K, and includes the dipolar energy. We haven't tested the orbital moments against measurements.", "An element's sites are numbered as they come in the structure.", "The remaining notes are on the crystal's structure and ground state.", "r²SCAN puts the magnetic metals Cr, Fe and Co too low in energy beside many of their compounds, so one that has been made can seem unstable, most of all where that element is among its competing phases.", "r²SCAN can give a metal moments that are too large, or that the real one lacks, and can choose the wrong order."], "caution": "Some of these results are doubtful; see the notes after them.", "values": {"anisotropy_constant_MJ_per_m3": 0.11, "anisotropy_energy_meV_per_magnetic_atom": 0.02, "easy_axis": "[−0.86 0 1]", "hard_axis": "b", "direction_is_clear_of_the_k_point_error": true, "anisotropy_field_T": 0.17, "magnetic_hardness_parameter": 0.24, "bound_on_the_energy_product_kJ_per_m3": 188, "spin_magnetisation_T": 1.55, "orbital_moments_μB": {"spins along [−0.86 0 1]": {"Fe1": 0.062, "Fe2": 0.055, "Rh1": 0.059, "Rh2": 0.061, "Pd": 0.04}, "spins along [1 0 0.91]": {"Fe1": 0.062, "Fe2": 0.059, "Rh1": 0.058, "Rh2": 0.065, "Pd": 0.035}}}, "structure": {"cell": {"a": 7.929, "b": 4.007, "c": 7.87, "beta": 99.35}, "sites": [["Fe", "4i", 0.0063, 0, 0.3421], ["Fe", "4i", 0.3356, 0, 0.111], ["Rh", "2a", 0, 0, 0], ["Rh", "4i", 0.3353, 0, 0.4261], ["Pd", "4i", 0.3335, 0, 0.7815]], "relaxed_in": "r²SCAN", "starting_structure": "a calculated one from the Alexandria database"}, "ground_state": {"method": "r²SCAN", "program": "dft", "energy_above_hull_meV_per_atom": 104, "magnetic_order": "ferromagnetic"}, "notes_on_the_results": {"notes": ["Spin–orbit coupling is added to the collinear state by second variation. In r²SCAN the spin moments within atomic spheres are Fe1 3.29, Fe2 3.38, Rh1 0.92, Rh2 0.90, Pd 0.39 μB. The magnetic atoms are taken to be those of Fe1 and Fe2.", "The easiest direction is [−0.86 0 1]. Spins along [1 0 0.91] cost 0.0204 meV per magnetic atom more, and along b, the hardest, 0.0528. The barrier between the first two is K = 0.106 MJ/m³, to within about 0.010 from the k-points and how they are summed.", "In meV per magnetic atom, the energy along [1 0 0.91] less that along [−0.86 0 1] is made of +0.0248 from spin–orbit coupling in second variation with smearing, +0.0040 from removing the smearing and −0.0084 from the dipolar fields between the atoms (without a sample's shape). Half the change in each element's spin–orbit energy is Fe −0.1093, Rh +0.1971, Pd −0.0754. That splits what two elements cause together equally between them, and would add up to the first part if second order were exact.", "Orbital moments are means over a site's atoms, projected on orthogonalised (Löwdin) atomic orbitals, in second variation, and positive where parallel to the atom's spin.", "The elements' parts nearly cancel, so second variation may be far off a self-consistent result.", "The dipolar part is summed over the spin density of the run without spin–orbit coupling. It leaves out each atom's field on itself, taking an atom to be all the points that lie nearest to it. With touching spheres as the atoms, it would be −0.0080 meV per magnetic atom, in place of −0.0084.", "In its projected form, r²SCAN sees the spin density only along the direction that is being tested, so a tilt of the spins away from that direction has no exchange field. Symmetry lets the spins cant when they lie along some of these directions. The projected form leaves out the energy of that canting, which can exceed the whole anisotropy, and reverse its sign.", "The finest k-mesh has 2,400 points. The directions' energies are summed on it by tetrahedra, which have no smearing but converge more slowly with the k-mesh. The density, the spin and orbital moments and the elements' shares have a Gaussian smearing of 0.1 eV. The PAW data and the cutoff, of 561 eV, are the defaults of the DFT code.", "The remaining notes are on the crystal's structure and ground state.", "The ground state leaves out spin–orbit coupling, which is strong on Rh, and can change or remove the moments, and with them the order and any gap."]}, "run_times": {"this_property": ["r²SCAN single point (9 atoms, 300 k-points, spin-polarised): 25 s on 8 vCPUs (Intel Xeon).", "NumPy and SciPy, dipolar sum over the spin density: 3 s on 8 vCPUs (Intel Xeon).", "r²SCAN single point with force-theorem magnetic anisotropy, continued from the converged state, 2 runs (9 atoms, 300 k-points, spin-polarised): 87 s and 5.2 min (2,400-point k-mesh for the non-self-consistent bands) on 8 vCPUs (Intel Xeon).", "Together these used 57 vCPU-minutes."]}}